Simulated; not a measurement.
{"formula": "Ag7BiF12", "space_group": "R-3", "property": "relaxed structure and formation energy", "method": {"name": "r²SCAN", "program": "dft", "known_error": "On oxides and halides in our tests, it missed measured formation enthalpies by 0.07 eV per atom and volumes by 1% on average. Its competing phases and elements may have used any of our builds. Put on one zero, their energies agreed within 0.13 meV per atom in nine of ten, but about one magnetic run in fifty ended in another state."}, "notes": ["A learned potential took the relaxation's first steps, and DFT finished it. No distortion of lower symmetry was looked for, except any that an order of spins or orbitals brings, so the crystal may be unstable against one.", "The values with spin–orbit coupling rest on a further run, with no atom moved and the spins started along c. All the others leave it out. In our tests on four compounds of Pb, formation energies lay 0.12 eV per atom below measured enthalpies on average without the coupling, and 0.03 below with it.", "The hull is built from a list of measured and predicted phases of these elements, in the same method. Most of those were relaxed by a learned potential and then loosely by DFT, which in a few left the potential's cell as it was.", "In our tests the cohesive energies of 22 transition metals missed by 0.4 eV per atom on average, and a compound carries its elements' errors in proportion.", "Without spin–orbit coupling, which lowers free atoms of Tl, Pb, Bi and Po, the cohesive energy is too high.", "The states at the Fermi level are averaged over about 0.1 eV.", "A label such as Ag1 counts that element's sites, in the structure's order.", "The formation energy is relative to fcc Ag, rhombohedral Bi and F₂ molecules.", "Our list of phases has no other structure of this formula, so none was compared.", "Without a U, r²SCAN can turn an insulating oxide or halide with moments into a metal.", "r²SCAN can give a metal moments that are too large, or that the real one lacks, and can choose the wrong order."], "values": {"formation_energy_eV_per_atom": -1.41, "energy_above_hull_meV_per_atom": 99, "cohesive_energy_eV_per_atom": 3.06, "band_gap_eV": 0.0, "states_at_fermi_level_per_eV_per_atom": 0.47, "unenhanced_sommerfeld_coefficient_mJ_per_K2_per_mol_of_atoms": 1.11, "density_g_per_cm3": 6.4, "volume_Å3_per_atom": 15.46, "magnetic_order": "ferromagnetic", "kind_of_order_is_decided_in_this_method": true, "net_moment_μB_per_formula_unit": 2.0, "formation_energy_with_spin_orbit_eV_per_atom": -1.381, "band_gap_with_spin_orbit_eV": 0.0, "states_at_fermi_level_with_spin_orbit_per_eV_per_atom": 0.45, "dimensions_of_bonding": 3, "is_polar": false, "nearest_neighbours_Å": {"Ag–F": 2.16, "Bi–F": 2.27}, "neighbours": {"Ag1": "6 F at 2.53 Å", "Ag2": "6 F at 2.16 to 2.58 Å", "Bi": "6 F at 2.27 Å [BiF₆ octahedron, angles 84 to 96°]", "F1": "1 Bi at 2.27 Å and 3 Ag (1 at 2.44, 1 at 2.50 and 1 at 2.53 Å)", "F2": "4 Ag at 2.16 to 2.58 Å"}, "shortest_distances_of_other_pairs_Å": {"Ag–Ag": 3.04, "Ag–Bi": 3.26}, "lowest_mixture_of_other_formulas": [{"formula": "Ag3F4", "space_group": "I-42d", "share_of_atoms": 0.7, "formation_energy_eV_per_atom": -1.241, "structure_is_by_analogy": true}, {"formula": "AgBi4F13", "space_group": "I-4", "share_of_atoms": 0.225, "formation_energy_eV_per_atom": -2.462, "structure_is_by_analogy": true}, {"formula": "AgF", "space_group": "P6_3/mmc", "share_of_atoms": 0.075, "formation_energy_eV_per_atom": -1.159, "structure_is_from": "our own calculations"}], "energy_above_that_mixture_meV_per_atom": 99}, "structure": {"cell": {"a": 12.812, "c": 6.525}, "sites": [["Ag", "3a", 0, 0, 0], ["Ag", "18f", 0.0116, 0.4343, 0.7899], ["Bi", "3b", 0, 0, 0.5], ["F", "18f", 0.025, 0.8777, 0.7206], ["F", "18f", 0.0428, 0.6155, 0.8275]], "relaxed_in": "r²SCAN", "before_relaxation": {"source": "a calculated one from the Alexandria database", "space_group": "R-3", "cell": {"a": 13.108, "c": 6.73}, "sites": [["Ag", "3a", 0, 0, 0], ["Ag", "18f", 0.0084, 0.432, 0.8024], ["Bi", "3b", 0, 0, 0.5], ["F", "18f", 0.0174, 0.8747, 0.7139], ["F", "18f", 0.0379, 0.6119, 0.8059]]}}, "notes_on_the_results": {"notes": ["Through its 6 F, Ag1 shares faces with 2 Bi, and corners with 12 Ag (Ag–F–Ag 99 to 159°). Through its 6 F, Ag2 shares faces with 2 Ag, an edge with 1 Ag, and corners with 8 Ag (Ag–F–Ag 99 to 159°) and 2 Bi. Through its 6 F, Bi shares faces with 2 Ag, and corners with 12 Ag.", "The AgF in the mixture lies 20 meV per atom below a measured form, which is in space group Fm-3m (COD 9008598).", "Its Fermi level lies about 0.3 eV below a gap of about 1.9 eV, with 2 holes between them for every 20 atoms."]}, "run_times": {"relaxation_and_ground_state": ["The learned potential PET-MAD, first guess at the structure, which DFT may not use (20 atoms): 12 s on 4 vCPUs (AMD EPYC).", "r²SCAN single point, 2 runs (20 atoms): 17 s (112 k-points, light settings) and 18 s (32 k-points, spin-polarised) on 4 vCPUs (AMD EPYC).", "r²SCAN single point, 14 runs (spin-polarised): from 10 s (20 atoms, 112 k-points, light settings) to 99 s (40 atoms, 160 k-points) on 16 vCPUs (AMD EPYC), summing to 5.9 min.", "r²SCAN relaxation (20 atoms, 135 k-points, spin-polarised, 5 steps): 20 s on 16 vCPUs (AMD EPYC).", "r²SCAN single point with band energies, 2 runs (20 atoms, 320 k-points, spin-polarised): 24 s (bands at 10 k-points) and 48 s (bands at 133 k-points) on 16 vCPUs (AMD EPYC).", "r²SCAN single point with density of states (20 atoms, 80 k-points, 640-point k-mesh for the density of states, spin-polarised): 23 s on 16 vCPUs (AMD EPYC).", "r²SCAN+SOC single point with density of states (20 atoms, 80 k-points, 640-point k-mesh for the density of states): 85 s on 16 vCPUs (AMD EPYC).", "Together these used 2.5 vCPU-hours."]}}